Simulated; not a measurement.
{"film": "amorphous InGaZnO₄", "defect": "an oxygen vacancy", "method": "Plane-wave PAW DFT in VASP 6.6.1, with the potentials In_d, Ga_d_GW, Zn, O and H, at 450 eV, in a periodic amorphous cell of about 72 metal atoms, made self-consistent at the one k-point (¼, ¼, ¼). Each run begins with a rough one in PBEsol, which in a charged cell gives a BRMIX warning, as it starts from neutral atoms. Every run is a single point at a structure that r²SCAN relaxed in our DFT code, in a cell that a learned potential had quenched. A defect's structure is a minimum from a search about one site. It needn't be the lowest there, nor its charge the stable one. The cell has one defect for about 100 O, and a uniform background cancels any charge. Its O are matched to the perfect film's by the least movement, which also names any vacant site, and a distance from the defect is from the nearest of that site and its H. r²SCAN and LAK are meta-GGAs, and HSE06 is a screened hybrid. A quadrupole coupling, as NMR sees it, is C_Q = eQV_zz/h, where V_zz is the largest principal value in size of the electric field gradient at the nucleus, with the atoms at rest and no spin. η is that tensor's asymmetry, from 0 to 1, and near 1 the sign of C_Q means little. Q is 2.85783 for ²H, −25.58 for ¹⁷O, 772 for ¹¹⁵In, 107 for ⁷¹Ga and 122 for ⁶⁷Zn, in mb (Pyykkö, Mol. Phys. 116, 1328, 2018), the last good to 8%. The cores are frozen, so their polarisation is left out. The atoms described are any H, any hydroxyl's O, the nearest metal to any H on metal and, where electrons are trapped, the nearby metal or pair of metals whose spheres gain most s electrons in r²SCAN. Beside an H, those must also match the metals that hold the electrons in our DFT code. If that leaves no O or no metal, the most changed one is added, which is that within 4 Å whose 1s level the defect moves most, up or down. In, Ga and Zn count as bonded to O within 2.65, 2.35 and 2.5 Å, and to H within 2.45, 2.2 and 2.25, and H to O within 1.3.", "film's_making": "The film is modelled by 8 cubic, periodic and stoichiometric cells of 168 atoms, with no surface and no hydrogen of their own. A learned potential cooled each from a melt, at 10 K/ps from 1,900 to 700 K, at no pressure. r²SCAN relaxed the cells to zero pressure, though a cube keeps a shear stress of about 1 GPa, and aged them: it put a vacancy (neutral, and +2) or a proton at each O, or a hydride beside each metal atom, relaxed, undid that and relaxed again, and kept any form that was over 0.04 eV lower with no O–O or metal–metal bond. A wider search can still find lower ones. A sputtered or ALD film isn't made so, and its structure may differ.", "known_errors": "Against PySCF's r²SCAN with all electrons in 11 small molecules, the gradients at In, Ga and Zn were on average 10 to 12% too small with the usual potentials, and 2 to 4% with semicore ones, which free the next s and p shells. With either they were about 4% too small at O, and 3% too large at H. In four cells of amorphous InGaZnO₄, semicore potentials raised In's by 10%, Ga's by 9% and Zn's by 4%. No value here is corrected for that. In five defects' cells with the usual potentials, a cutoff of 600 eV or four k-points moved an element's in r²SCAN by under 1% on average. No larger cell was tried, and no second code has repeated a film.", "lab_check": "Against seven measured couplings of Zn, Ga and O in crystalline oxides and hydroxides, r²SCAN's median miss was 20%, which misses our bar of 15%, LAK's 20% and HSE06's 18%. r²SCAN's were 20 to 26% too small at three Ga, 43% at the one Zn, and up to 17% too large at three O. With semicore potentials, which we tried afterwards, its median miss was 18%. We found none at In or H, or in a film.", "series": "Quadrupole couplings: oxygen vacancies in amorphous InGaZnO₄", "cell": {"name": "cell 8, site 114", "atoms_with_no_defect": "In24 Ga24 Zn24 O96", "side_Å": 12.92, "film's_density_g/cm³": 5.84}, "charge": "0", "metals_about_the_vacant_site_in_the_perfect_film": "Ga2Zn", "atoms_within_4_Å_of_the_defect_or_described_below,_by_their_numbers_in_this_cell,_xyz_in_Å": "the vacant site: 0.00 0.00 0.00; Ga 34: -1.10 0.75 0.81; Ga 39: 1.42 0.60 0.21; Zn 55: -0.84 0.40 -1.76; O 147: -2.01 1.71 -0.64; O 162: 2.68 -0.59 -0.52; O 81: 1.63 2.37 -0.41; O 142: -2.63 -0.13 1.29; O 145: -0.83 1.81 2.25; O 78: -2.14 -0.94 -1.91; O 137: 2.18 1.18 1.85; O 161: 0.60 -3.03 0.59; O 151: -0.33 1.81 -2.87; O 116: 1.05 -1.39 3.28; Zn 49: 0.93 1.89 3.17; O 135: 0.27 -1.86 -3.32; In 20: -3.76 -0.75 -0.34; Ga 32: -1.40 -2.42 -2.73; Ga 46: 0.58 -2.99 2.46; In 2: 2.90 -2.69 0.20", "nuclei": [{"nucleus": "¹⁷O of atom 78", "is": "the most changed O within 4 Å", "neighbours_(and_how_many_O_each_metal_has)": "Ga at 1.85 Å (4 O), Zn at 1.87 Å (3 O), In at 2.27 Å (6 O), In at 2.39 Å (6 O)", "from_the_defect_Å": 3.02, "in_the_perfect_film": "Ga at 1.85 Å (4 O), Zn at 1.90 Å (4 O), In at 2.26 Å (6 O), In at 2.32 Å (6 O)", "moved_from_there_Å": 0.08, "in_the_perfect_film_in_r²SCAN": {"C_Q_MHz": 2.75, "η": 0.87}, "C_Q_MHz": {"r²SCAN": 3.19, "LAK": 2.98, "HSE06": 3.31}, "η": {"r²SCAN": 0.33, "LAK": 0.34, "HSE06": 0.35}}, {"nucleus": "⁷¹Ga of atom 39", "is": "a metal with a share of the trapped electrons", "neighbours": "O at 1.88, 1.89 and 1.90 Å; nearest metal Ga at 2.60 Å", "from_the_defect_Å": 1.56, "in_the_perfect_film": "O at 1.83, 1.84, 1.85 and 1.86 Å; nearest metal Ga at 3.07 Å", "moved_from_there_Å": 0.29, "s_electrons_gained_in_r²SCAN": 0.06, "in_the_perfect_film_in_r²SCAN": {"C_Q_MHz": 14.7, "η": 0.2}, "C_Q_MHz": {"r²SCAN": 13.3, "LAK": 13.9, "HSE06": 14.0}, "η": {"r²SCAN": 0.29, "LAK": 0.4, "HSE06": 0.31}}, {"nucleus": "⁷¹Ga of atom 34", "is": "a metal with a share of the trapped electrons", "neighbours": "O at 1.81, 1.83 and 1.96 Å; nearest metal Ga at 2.60 Å", "from_the_defect_Å": 1.56, "in_the_perfect_film": "O at 1.78, 1.80, 1.85 and 1.90 Å; nearest metal Zn at 2.78 Å", "moved_from_there_Å": 0.31, "s_electrons_gained_in_r²SCAN": 0.06, "in_the_perfect_film_in_r²SCAN": {"C_Q_MHz": 23.0, "η": 0.24}, "C_Q_MHz": {"r²SCAN": 25.2, "LAK": 25.7, "HSE06": 26.3}, "η": {"r²SCAN": 0.31, "LAK": 0.35, "HSE06": 0.33}}], "other_atoms_within_4_Å": {"columns": "the atom (and its neighbours), its distance from the defect in Å, C_Q in MHz in the perfect film in r²SCAN, the same here in r²SCAN, LAK and HSE06, and η here in r²SCAN", "rows": ["Zn 55 (3 O, was 4 O) 1.99 37.4 -36.9 -36.9 -38.5 0.40", "O 147 (InGa2Zn) 2.72 3.48 3.90 3.67 4.05 0.82", "O 162 (InGa2) 2.80 6.25 6.34 5.93 6.57 0.34", "O 81 (In2Ga) 2.91 4.78 4.56 4.19 4.87 0.44", "O 142 (InGaZn) 2.93 5.46 5.68 5.28 5.89 0.14", "O 145 (Ga2Zn) 3.01 4.35 4.08 3.87 4.23 0.76", "O 137 (InGa2Zn) 3.09 3.24 2.97 2.82 3.01 0.61", "O 161 (InGa2) 3.15 6.22 5.73 5.43 5.85 0.48", "O 151 (In3Zn) 3.41 2.16 2.51 2.34 2.55 0.21", "O 116 (Ga2Zn) 3.71 4.85 4.74 4.49 4.88 0.40", "Zn 49 (4 O) 3.80 -24.7 -24.3 -24.5 -25.3 0.88", "O 135 (Ga2Zn) 3.82 4.07 4.16 3.82 4.32 0.81", "In 20 (6 O) 3.85 -248 -231 -230 -243 0.73", "Ga 32 (4 O) 3.91 11.8 11.5 11.5 12.1 0.32", "Ga 46 (4 O) 3.91 -9.1 -8.5 -8.4 -8.7 0.53", "In 2 (6 O) 3.96 -243 -261 -260 -274 0.85"]}, "run_times": ["r²SCAN ground state, with core levels and field gradients, in VASP, 2 runs (167 to 168 atoms): 492 to 786 s each on 16 vCPUs (AMD EPYC, Intel Xeon).", "LAK ground state, with core levels and field gradients, in VASP (167 atoms): 1,650 s on 16 vCPUs (Intel Xeon).", "HSE06 ground state, with core levels and field gradients, in VASP (167 atoms): 4,256 s on 16 vCPUs (AMD EPYC)."]}